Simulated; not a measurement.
{"formula": "AgSbS2", "space_group": "C2/c", "property": "spontaneous polarisation and its reversal", "method": {"name": "the symmetry of the structure as r²SCAN relaxed it, within 0.03 Å", "program": "dft", "known_error": "A shallow polar well can be lost in this method, as that of SbSI, a real ferroelectric, was in our tests."}, "notes": ["The values leave out spin–orbit coupling.", "The remaining notes are on the crystal's structure and ground state.", "r²SCAN puts Cu's and Ag's filled d levels too high, so such a compound's gap is typically 0.6 to 1.1 eV too narrow, and can close."], "caution": "The crystal's structure or ground state is in some doubt; see the notes after the results.", "structure": {"cell": {"a": 12.797, "b": 4.626, "c": 13.273, "beta": 98.65}, "sites": [["Ag", "4a", 0, 0, 0], ["Ag", "4e", 0, 0.4914, 0.25], ["Sb", "8f", 0.2452, 0.0246, 0.8723], ["S", "8f", 0.1088, 0.3074, 0.4142], ["S", "8f", 0.1439, 0.1524, 0.699]], "relaxed_in": "r²SCAN", "starting_structure": "a calculated one from the Materials Project"}, "values": {"spontaneous_polarisation_μC_per_cm2": 0}, "ground_state": {"method": "r²SCAN", "program": "dft", "energy_above_hull_meV_per_atom": 0, "magnetic_order": "none"}, "notes_on_the_results": {"notes": ["The polar starting structure relaxes into one that isn't polar, and so has nothing to reverse.", "The remaining notes are on the crystal's structure and ground state.", "The crystal's relaxation began in space group Cc with 16 atoms in the primitive cell, and ended within 0.03 Å of the higher symmetry of space group C2/c.", "Learned potentials relaxed some other structures of this formula and put them higher, and DFT didn't calculate them, so one may still be lower."]}}